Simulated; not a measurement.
{"material": "amorphous Ta₆₉Ti₂₁Zr₁₀", "nominal_atomic_percent": {"Ta": 69.0, "Ti": 21.0, "Zr": 10.0}, "how_its_cells_were_made": "The learned potential PET-MAD-S 1.6 cooled 6 melts of about 100 atoms (starting temperature 2500 to 2800 K) at 19 to 200 K/ps, with its pressure corrected to DFT's, to 45% of their starting temperature, and then to 300 K in a few ps. VASP, in r²SCAN at one k-point, without spin, then relaxed each glass's atoms and volume at 0 K. So fast a quench leaves more disorder than a real glass has, and the composition may really crystallise or unmix.", "cell": "Number 4 of 4. One cell's values scatter about the glass's.", "atoms_in_the_cell": {"Ta": 70, "Ti": 21, "Zr": 10}, "structure": {"method": "A learned potential's quench, relaxed in r²SCAN by VASP.", "cubic_cell_side_angstrom": 12.375, "positions_angstrom": {"Ta": [[2.19, 6.62, 10.87], [5.22, 8.71, 6.38], [0.88, 1.38, 11.86], [8.21, 4.46, 6.02], [3.7, 1.83, 11.4], [9.62, 10.08, 2.59], [6.97, 5.94, 10.05], [8.11, 11.36, 0.11], [8.77, 3.72, 11.03], [10.91, 9.88, 8.81], [5.59, 1.85, 3.18], [5.34, 6.57, 2.33], [11.9, 5.42, 3.1], [9.96, 4.65, 1.1], [0.24, 3.41, 1.39], [11.53, 11.34, 0.6], [0.53, 10.65, 10.56], [0.78, 8.93, 0.2], [7.24, 6.87, 7.44], [3.86, 4.6, 9.41], [2.44, 10.09, 2.96], [2.87, 2.16, 1.96], [1.75, 2.72, 9.37], [8.08, 10.09, 7.15], [3.4, 9.97, 8.25], [6.32, 6.58, 4.84], [4.96, 3.88, 1.27], [0.27, 6.1, 0.42], [7.33, 3.55, 8.56], [3.22, 8.02, 1.21], [5.38, 11.35, 10.76], [7.05, 4.25, 3.29], [12.09, 10.4, 3.35], [5.49, 11.66, 7.96], [5.27, 9.36, 3.61], [8.92, 8.08, 9.31], [10.74, 9.97, 5.95], [2.68, 3.69, 6.82], [5.34, 10.01, 0.93], [7.26, 5.38, 0.51], [11.74, 4.06, 11.02], [6.17, 9.1, 8.97], [7.67, 0.95, 7.38], [8.1, 10.91, 9.73], [3.51, 7.34, 4.27], [4.51, 7.16, 9.2], [1.43, 5.85, 5.09], [9.46, 6.55, 11.56], [3.57, 10.84, 5.56], [0.48, 0.74, 2.32], [6.12, 11.85, 5.27], [9.98, 9.45, 11.62], [2.75, 6.67, 7.29], [1.41, 8.48, 9.02], [10.5, 1.93, 0.16], [0.28, 2.07, 6.9], [2.64, 0.68, 7.34], [2.44, 5.24, 2.21], [7.98, 1.69, 4.32], [4.06, 4.29, 4.23], [6.9, 8.52, 11.47], [7.13, 11.52, 2.73], [2.36, 4.09, 11.91], [11.28, 7.72, 4.57], [4.73, 6.27, 11.97], [5.94, 2.75, 5.88], [3.52, 9.18, 11.02], [1.01, 7.76, 2.82], [1.13, 3.08, 4.21], [10.77, 7.77, 1.51]], "Ti": [[0.04, 0.64, 9.34], [11.69, 7.42, 10.34], [7.92, 9.06, 4.72], [10.14, 12.31, 10.69], [8.93, 11.68, 4.93], [11.31, 0.51, 4.73], [11.99, 7.46, 7.36], [10.37, 2.53, 9.07], [0.67, 5.2, 8.69], [9.76, 0.35, 2.25], [1.4, 12.21, 4.8], [0.76, 11.07, 7.49], [9.51, 7.39, 6.46], [4.18, 11.94, 2.96], [3.51, 1.51, 4.95], [2.7, 12.19, 9.88], [5.16, 5.18, 7.02], [7.82, 2.45, 1.14], [5.97, 3.47, 11.12], [9.85, 2.35, 6.3], [7.47, 1.21, 10.36]], "Zr": [[9.06, 6.14, 3.71], [10.32, 12.35, 7.63], [1.44, 8.95, 5.66], [2.65, 11.5, 0.35], [11.34, 4.81, 6.0], [5.63, 0.7, 0.6], [4.87, 2.02, 8.62], [7.78, 8.21, 1.72], [10.37, 2.99, 3.39], [9.89, 5.34, 8.71]]}}, "density": {"method": "The volume that VASP's r²SCAN gave after the learned potential's quench.", "known_error": "Against 31 measured amorphous metals it was 3% high on average, and its root-mean-square error in a change was 9%.", "g_per_cm3": 12.8}, "resistivity": {"method": "Calculated by the Kubo–Greenwood formula, in r²SCAN without spin, by our plane-wave PAW DFT code, at 500 eV on a shifted 3×3×3 mesh. The formula's delta function is broadened to a half-width of 0.1 eV at 1/e of its height. The conductivity is averaged over the axes. The structure is VASP's relaxed one, with no thermal motion, so the temperature enters only by the Fermi function. Spin–orbit coupling, localisation beyond the cell, and a real sample's impurities, voids and surfaces are left out.", "known_error": "It narrowly missed our bar on 93 measured amorphous metals with under 40% of Mn, Fe and Co. It was about 10% low on average, and the root-mean-square error of the logarithm was 26% (32% among films), against 53% for one constant. By a split made afterwards, the 71 that are based on transition metals give 21% against 28%, with 83% of clearly different pairs in the right order, where our bar is 85%. All ten that measure over 300 µΩ cm came out at 0.4 to 0.7 of that. Only one of the 93 held nitrogen, and none was a boride or phosphide of an early transition metal.", "cautions": ["Some of these results are doubtful; see the notes after them."], "at_300_k_microohm_cm": 137.0, "at_other_broadenings_microohm_cm": {"0.05 eV": 137.0, "0.2 eV": 135.0, "0.4 eV": 132.0}, "notes_on_the_results": {"cautions": ["In this cell, Bragg reflections are stronger than in most of our glasses, and such partial order can lower the resistivity.", "Among the checked alloys that were calculated at 100 to 200 µΩ cm, one constant did as well as this method (22%), so a small difference from another such alloy may not be real."]}}, "density_of_states": {"method": "Our sums over the same levels, in r²SCAN without spin, by our plane-wave PAW DFT code, each broadened by exp(−x²/s²) with s = 0.15 eV, and counting both spins.", "known_error": "It wasn't checked against measurements. A measured Sommerfeld coefficient is larger than the bare one, by the electrons' coupling to vibrations and spins.", "at_the_fermi_level_per_ev_and_atom": 1.0}, "run_times": ["r²SCAN ground state and Kubo–Greenwood sums in our DFT code (101 atoms): 435 s on 16 vCPUs (AMD EPYC)."]}